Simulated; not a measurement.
{"material": "amorphous B₀.₇Ca₀.₃O₁.₃₅ on GaN", "family": "amorphous insulators on GaN and silicon carbide", "design": {"channel": "GaN", "host": "B", "guest": "Ca", "share": 0.3, "nitrogen": 0}, "what": "one periodic stack of amorphous B₀.₇Ca₀.₃O₁.₃₅ and GaN(0001), with two interfaces", "formula": "Ca17Ga120B40H18N120O86", "method": "Quenched from the melt with the learned potential PET-MAD, and partly relaxed in r²SCAN with the channel's inner planes held. The barriers use this stack's line-up, HSE06 edges for the channel, and dielectric-dependent PBE0 edges for the vibrating glass. The channel is two mirrored halves, whose backs are capped with hydrogen and face each other across a gap.", "check_against_measurements": {"summary": "Barriers for holes were compared with 18 photoemission values from three groups, mostly of simple oxides on GaN. A change of insulator within one group's values was 0.63 eV off, against 1.03 eV for predicting no change, but among the metal oxides alone it was hardly better than predicting no change. Barriers for electrons failed the same check (1.6 eV off, no better than no change), and oxynitrides, the interface's own dipole and the other properties are unchecked.", "properties": {"barrier for holes": {"bar": "missed, with an error in a change of 0.63 eV, where 0.5 was allowed and predicting no change gives 1.03", "least_change_taken_as_resolved": "0.65 eV"}}, "failed": {"barrier for electrons": "an error in a change of 1.63 eV, against a bar of 0.50 and 1.60 for predicting no change"}}, "known_limit": "Against 12 measured cases on GaN and SiC, ten of this method's conduction edges were within about 0.8 eV, as often high as low. MgO's was about 3 eV too low, and that of an oxide of Al and Ti 1.5 eV too high. So a change in the barrier for electrons between insulators was no better than predicting none.", "caveats": ["By our own rule, a cell is partly crystallised if its cations' strongest Bragg peak is over half a perfect crystal's. Glassy ones have 0.15 to 0.4 of it, and some lie between.", "The hybrid's gaps of these glasses can miss those of real films by about 2 eV either way. Silica's is 9.9 eV against a measured 8.9 (Afanas'ev and Stesmans, 2000), and MgO's barriers on GaN are 2.3 eV for holes and 0.1 for electrons, against a measured 1.2 and 2.8 (Supardan and colleagues, 2019)."], "quench_ps": 13.8, "partly_crystallised": false, "strongest_bragg_peak_of_the_cations": 0.199, "barriers_ev": {"electrons": 3.543, "holes": 1.591}, "r2scan_gap_at_one_k_point_ev": 1.499, "largest_force_left_ev_angstrom": 0.266, "structure_from_learned_potential": {"lattice_angstrom": [[9.567, 5.524, 0.0], [-9.567, 5.524, 0.0], [0.0, 0.0, 54.749]], "sites_fractional": [["Ga", 0.0055, 0.503, 0.5141], ["Ga", 0.171, 0.8365, 0.5116], ["Ga", 0.0008, 0.9989, 0.5108], ["Ga", 0.1643, 0.3305, 0.512], ["Ga", 0.3296, 0.664, 0.513], ["Ga", 0.3342, 0.1693, 0.511], ["Ga", 0.4958, 0.4938, 0.5135], ["Ga", 0.6676, 0.8375, 0.5126], ["Ga", 0.495, 0.9946, 0.5124], ["Ga", 0.6676, 0.3316, 0.5133], ["Ga", 0.832, 0.6655, 0.5115], ["Ga", 0.8337, 0.1637, 0.5113], ["N", 0.1663, 0.6687, 0.5004], ["N", 0.3348, 0.0035, 0.4998], ["N", 0.1671, 0.166, 0.4996], ["N", 0.3316, 0.4968, 0.5012], ["N", 0.4969, 0.8291, 0.5009], ["N", 0.5045, 0.3336, 0.5002], ["N", 0.663, 0.6654, 0.5021], ["N", 0.8347, 0.9988, 0.4994], ["N", 0.6652, 0.162, 0.5018], ["N", 0.8357, 0.4993, 0.5019], ["N", 0.0006, 0.832, 0.501], ["N", 0.9976, 0.3341, 0.5007], ["Ga", 0.1665, 0.6666, 0.4651], ["Ga", 0.3337, 0.0007, 0.4646], ["Ga", 0.167, 0.167, 0.4645], ["Ga", 0.3333, 0.4996, 0.4654], ["Ga", 0.4992, 0.8324, 0.4653], ["Ga", 0.501, 0.3337, 0.465], ["Ga", 0.6655, 0.6664, 0.4656], ["Ga", 0.8333, 0.9997, 0.4644], ["Ga", 0.6662, 0.166, 0.4654], ["Ga", 0.8342, 0.4994, 0.4656], ["Ga", 0.0005, 0.8333, 0.4649], ["Ga", 0.9998, 0.3339, 0.4651], ["N", 0.0, 0.5, 0.4533], ["N", 0.1667, 0.8333, 0.4533], ["N", 0.0, 0.0, 0.4533], ["N", 0.1667, 0.3333, 0.4533], ["N", 0.3333, 0.6667, 0.4533], ["N", 0.3333, 0.1667, 0.4533], ["N", 0.5, 0.5, 0.4533], ["N", 0.6667, 0.8333, 0.4533], ["N", 0.5, 0.0, 0.4533], ["N", 0.6667, 0.3333, 0.4533], ["N", 0.8333, 0.6667, 0.4533], ["N", 0.8333, 0.1667, 0.4533], ["Ga", 0.0, 0.5, 0.4176], ["Ga", 0.1667, 0.8333, 0.4176], ["Ga", 0.0, 0.0, 0.4176], ["Ga", 0.1667, 0.3333, 0.4176], ["Ga", 0.3333, 0.6667, 0.4176], ["Ga", 0.3333, 0.1667, 0.4176], ["Ga", 0.5, 0.5, 0.4176], ["Ga", 0.6667, 0.8333, 0.4176], ["Ga", 0.5, 0.0, 0.4176], ["Ga", 0.6667, 0.3333, 0.4176], ["Ga", 0.8333, 0.6667, 0.4176], ["Ga", 0.8333, 0.1667, 0.4176], ["N", 0.1667, 0.6667, 0.4059], ["N", 0.3333, 1.0, 0.4059], ["N", 0.1667, 0.1667, 0.4059], ["N", 0.3333, 0.5, 0.4059], ["N", 0.5, 0.8333, 0.4059], ["N", 0.5, 0.3333, 0.4059], ["N", 0.6667, 0.6667, 0.4059], ["N", 0.8333, 1.0, 0.4059], ["N", 0.6667, 0.1667, 0.4059], ["N", 0.8333, 0.5, 0.4059], ["N", 0.0, 0.8333, 0.4059], ["N", 1.0, 0.3333, 0.4059], ["Ga", 0.1667, 0.6667, 0.3702], ["Ga", 0.3333, 1.0, 0.3702], ["Ga", 0.1667, 0.1667, 0.3702], ["Ga", 0.3333, 0.5, 0.3702], ["Ga", 0.5, 0.8333, 0.3702], ["Ga", 0.5, 0.3333, 0.3702], ["Ga", 0.6667, 0.6667, 0.3702], ["Ga", 0.8333, 1.0, 0.3702], ["Ga", 0.6667, 0.1667, 0.3702], ["Ga", 0.8333, 0.5, 0.3702], ["Ga", 0.0, 0.8333, 0.3702], ["Ga", 1.0, 0.3333, 0.3702], ["N", 0.0, 0.5, 0.3585], ["N", 0.1667, 0.8333, 0.3585], ["N", 0.0, 0.0, 0.3585], ["N", 0.1667, 0.3333, 0.3585], ["N", 0.3333, 0.6667, 0.3585], ["N", 0.3333, 0.1667, 0.3585], ["N", 0.5, 0.5, 0.3585], ["N", 0.6667, 0.8333, 0.3585], ["N", 0.5, 0.0, 0.3585], ["N", 0.6667, 0.3333, 0.3585], ["N", 0.8333, 0.6667, 0.3585], ["N", 0.8333, 0.1667, 0.3585], ["Ga", 0.0, 0.5, 0.3227], ["Ga", 0.1667, 0.8333, 0.3227], ["Ga", 0.0, 0.0, 0.3227], ["Ga", 0.1667, 0.3333, 0.3227], ["Ga", 0.3333, 0.6667, 0.3227], ["Ga", 0.3333, 0.1667, 0.3227], ["Ga", 0.5, 0.5, 0.3227], ["Ga", 0.6667, 0.8333, 0.3227], ["Ga", 0.5, 0.0, 0.3227], ["Ga", 0.6667, 0.3333, 0.3227], ["Ga", 0.8333, 0.6667, 0.3227], ["Ga", 0.8333, 0.1667, 0.3227], ["N", 0.1667, 0.6667, 0.311], ["N", 0.3333, 1.0, 0.311], ["N", 0.1667, 0.1667, 0.311], ["N", 0.3333, 0.5, 0.311], ["N", 0.5, 0.8333, 0.311], ["N", 0.5, 0.3333, 0.311], ["N", 0.6667, 0.6667, 0.311], ["N", 0.8333, 1.0, 0.311], ["N", 0.6667, 0.1667, 0.311], ["N", 0.8333, 0.5, 0.311], ["N", 0.0, 0.8333, 0.311], ["N", 1.0, 0.3333, 0.311], ["H", 0.3333, 1.0, 0.2924], ["H", 0.1667, 0.1667, 0.2924], ["H", 0.3333, 0.5, 0.2924], ["H", 0.5, 0.8333, 0.2924], ["H", 0.6667, 0.6667, 0.2924], ["H", 0.6667, 0.1667, 0.2924], ["H", 0.8333, 0.5, 0.2924], ["H", 0.0, 0.8333, 0.2924], ["H", 1.0, 0.3333, 0.2924], ["Ga", 0.9958, 0.4969, 0.0014], ["Ga", 0.1595, 0.8247, 0.0012], ["Ga", 0.0031, 0.0004, 0.9969], ["Ga", 0.1628, 0.332, 0.0009], ["Ga", 0.3257, 0.6628, 0.9995], ["Ga", 0.3321, 0.1677, 0.0016], ["Ga", 0.4984, 0.4976, 0.0008], ["Ga", 0.6678, 0.8306, 0.0], ["Ga", 0.4948, 0.997, 0.9999], ["Ga", 0.6618, 0.3316, 0.0016], ["Ga", 0.829, 0.6676, 0.9999], ["Ga", 0.8366, 0.1677, 0.0008], ["N", 0.1626, 0.6623, 0.0137], ["N", 0.3281, 0.9962, 0.0112], ["N", 0.1646, 0.1655, 0.0119], ["N", 0.3315, 0.4991, 0.0111], ["N", 0.4981, 0.8307, 0.0102], ["N", 0.4982, 0.3317, 0.0139], ["N", 0.6625, 0.6641, 0.0124], ["N", 0.835, 0.9997, 0.0109], ["N", 0.665, 0.1634, 0.0107], ["N", 0.8295, 0.4998, 0.0112], ["N", 0.9972, 0.8332, 0.0115], ["N", 0.9977, 0.3335, 0.013], ["Ga", 0.1665, 0.6662, 0.0483], ["Ga", 0.3325, 0.9994, 0.0474], ["Ga", 0.1657, 0.1658, 0.0473], ["Ga", 0.3332, 0.5, 0.0471], ["Ga", 0.4998, 0.8325, 0.0468], ["Ga", 0.4998, 0.3335, 0.0485], ["Ga", 0.6662, 0.6662, 0.0476], ["Ga", 0.8345, 0.9998, 0.0468], ["Ga", 0.6667, 0.1661, 0.0472], ["Ga", 0.8333, 0.5008, 0.0474], ["Ga", 0.9996, 0.834, 0.0471], ["Ga", 0.0001, 0.3337, 0.0481], ["N", 0.0, 0.5, 0.0591], ["N", 0.1667, 0.8333, 0.0591], ["N", 0.0, 0.0, 0.0591], ["N", 0.1667, 0.3333, 0.0591], ["N", 0.3333, 0.6667, 0.0591], ["N", 0.3333, 0.1667, 0.0591], ["N", 0.5, 0.5, 0.0591], ["N", 0.6667, 0.8333, 0.0591], ["N", 0.5, 0.0, 0.0591], ["N", 0.6667, 0.3333, 0.0591], ["N", 0.8333, 0.6667, 0.0591], ["N", 0.8333, 0.1667, 0.0591], ["Ga", 0.0, 0.5, 0.0949], ["Ga", 0.1667, 0.8333, 0.0949], ["Ga", 0.0, 0.0, 0.0949], ["Ga", 0.1667, 0.3333, 0.0949], ["Ga", 0.3333, 0.6667, 0.0949], ["Ga", 0.3333, 0.1667, 0.0949], ["Ga", 0.5, 0.5, 0.0949], ["Ga", 0.6667, 0.8333, 0.0949], ["Ga", 0.5, 0.0, 0.0949], ["Ga", 0.6667, 0.3333, 0.0949], ["Ga", 0.8333, 0.6667, 0.0949], ["Ga", 0.8333, 0.1667, 0.0949], ["N", 0.1667, 0.6667, 0.1066], ["N", 0.3333, 1.0, 0.1066], ["N", 0.1667, 0.1667, 0.1066], ["N", 0.3333, 0.5, 0.1066], ["N", 0.5, 0.8333, 0.1066], ["N", 0.5, 0.3333, 0.1066], ["N", 0.6667, 0.6667, 0.1066], ["N", 0.8333, 1.0, 0.1066], ["N", 0.6667, 0.1667, 0.1066], ["N", 0.8333, 0.5, 0.1066], ["N", 0.0, 0.8333, 0.1066], ["N", 1.0, 0.3333, 0.1066], ["Ga", 0.1667, 0.6667, 0.1423], ["Ga", 0.3333, 1.0, 0.1423], ["Ga", 0.1667, 0.1667, 0.1423], ["Ga", 0.3333, 0.5, 0.1423], ["Ga", 0.5, 0.8333, 0.1423], ["Ga", 0.5, 0.3333, 0.1423], ["Ga", 0.6667, 0.6667, 0.1423], ["Ga", 0.8333, 1.0, 0.1423], ["Ga", 0.6667, 0.1667, 0.1423], ["Ga", 0.8333, 0.5, 0.1423], ["Ga", 0.0, 0.8333, 0.1423], ["Ga", 1.0, 0.3333, 0.1423], ["N", 0.0, 0.5, 0.154], ["N", 0.1667, 0.8333, 0.154], ["N", 0.0, 0.0, 0.154], ["N", 0.1667, 0.3333, 0.154], ["N", 0.3333, 0.6667, 0.154], ["N", 0.3333, 0.1667, 0.154], ["N", 0.5, 0.5, 0.154], ["N", 0.6667, 0.8333, 0.154], ["N", 0.5, 0.0, 0.154], ["N", 0.6667, 0.3333, 0.154], ["N", 0.8333, 0.6667, 0.154], ["N", 0.8333, 0.1667, 0.154], ["Ga", 0.0, 0.5, 0.1898], ["Ga", 0.1667, 0.8333, 0.1898], ["Ga", 0.0, 0.0, 0.1898], ["Ga", 0.1667, 0.3333, 0.1898], ["Ga", 0.3333, 0.6667, 0.1898], ["Ga", 0.3333, 0.1667, 0.1898], ["Ga", 0.5, 0.5, 0.1898], ["Ga", 0.6667, 0.8333, 0.1898], ["Ga", 0.5, 0.0, 0.1898], ["Ga", 0.6667, 0.3333, 0.1898], ["Ga", 0.8333, 0.6667, 0.1898], ["Ga", 0.8333, 0.1667, 0.1898], ["N", 0.1667, 0.6667, 0.2014], ["N", 0.3333, 1.0, 0.2014], ["N", 0.1667, 0.1667, 0.2014], ["N", 0.3333, 0.5, 0.2014], ["N", 0.5, 0.8333, 0.2014], ["N", 0.5, 0.3333, 0.2014], ["N", 0.6667, 0.6667, 0.2014], ["N", 0.8333, 1.0, 0.2014], ["N", 0.6667, 0.1667, 0.2014], ["N", 0.8333, 0.5, 0.2014], ["N", 0.0, 0.8333, 0.2014], ["N", 1.0, 0.3333, 0.2014], ["H", 0.3333, 1.0, 0.2201], ["H", 0.1667, 0.1667, 0.2201], ["H", 0.3333, 0.5, 0.2201], ["H", 0.5, 0.8333, 0.2201], ["H", 0.6667, 0.6667, 0.2201], ["H", 0.6667, 0.1667, 0.2201], ["H", 0.8333, 0.5, 0.2201], ["H", 0.0, 0.8333, 0.2201], ["H", 1.0, 0.3333, 0.2201], ["Ca", 0.5312, 0.9247, 0.5952], ["B", 0.4202, 0.8529, 0.7984], ["O", 0.9594, 0.673, 0.9073], ["O", 0.218, 0.978, 0.8731], ["B", 0.1221, 0.5318, 0.8568], ["B", 0.1758, 0.5531, 0.5576], ["O", 0.5976, 0.4913, 0.6523], ["O", 0.7988, 0.9354, 0.6726], ["O", 0.4857, 0.6022, 0.7679], ["B", 0.2916, 0.9544, 0.6746], ["O", 0.8328, 0.1761, 0.674], ["Ca", 0.9556, 0.3966, 0.7026], ["O", 0.3832, 0.2396, 0.6967], ["O", 0.8497, 0.0486, 0.8904], ["O", 0.3421, 0.1927, 0.5448], ["O", 0.1521, 0.1923, 0.594], ["B", 0.5974, 0.0608, 0.9023], ["B", 0.6384, 0.5868, 0.6703], ["Ca", 0.9983, 0.9154, 0.6852], ["O", 0.0005, 0.2726, 0.6137], ["O", 0.7502, 0.0056, 0.5826], ["O", 0.2038, 0.8755, 0.5449], ["O", 0.8086, 0.8217, 0.8725], ["B", 0.6538, 0.8403, 0.6685], ["B", 0.2326, 0.5687, 0.7234], ["O", 0.1143, 0.8595, 0.601], ["B", 0.2697, 0.1942, 0.7112], ["Ca", 0.0318, 0.8417, 0.9405], ["O", 0.0485, 0.5826, 0.6198], ["O", 0.4262, 0.0524, 0.6804], ["O", 0.4199, 0.8877, 0.7741], ["O", 0.8439, 0.5734, 0.585], ["O", 0.0098, 0.514, 0.9667], ["B", 0.4677, 0.3693, 0.6462], ["B", 0.0001, 0.1533, 0.5463], ["Ca", 0.001, 0.3995, 0.6467], ["Ca", 0.0168, 0.2886, 0.8923], ["O", 0.0259, 0.0078, 0.964], ["O", 0.2352, 0.8129, 0.6735], ["Ca", 0.7301, 0.6467, 0.9], ["Ca", 0.206, 0.1887, 0.9398], ["B", 0.3326, 0.926, 0.5556], ["B", 0.2301, 0.854, 0.5984], ["Ca", 0.3411, 0.4985, 0.6044], ["B", 0.664, 0.7532, 0.6111], ["O", 0.5828, 0.1028, 0.6196], ["O", 0.1252, 0.3735, 0.6798], ["O", 0.9962, 0.7455, 0.6633], ["O", 0.0961, 0.0166, 0.9086], ["B", 0.0709, 0.2251, 0.6039], ["O", 0.612, 0.6963, 0.6701], ["O", 0.4793, 0.4473, 0.5463], ["B", 0.0035, 0.2484, 0.9561], ["B", 0.1595, 0.9985, 0.8907], ["O", 0.7929, 0.7941, 0.9311], ["O", 0.376, 0.3797, 0.6328], ["O", 0.2437, 0.4173, 0.9011], ["B", 0.3723, 0.9527, 0.7602], ["Ca", 0.8029, 0.0063, 0.9354], ["O", 0.6652, 0.4136, 0.913], ["O", 0.71, 0.5755, 0.6901], ["O", 0.2499, 0.8956, 0.7458], ["B", 0.1388, 0.6396, 0.9662], ["O", 0.0619, 0.5773, 0.6761], ["O", 0.508, 0.4619, 0.9679], ["O", 0.5605, 0.8777, 0.6641], ["O", 0.2879, 0.978, 0.9371], ["O", 0.4478, 0.7402, 0.8009], ["B", 0.5032, 0.3365, 0.9668], ["B", 0.8974, 0.6708, 0.7207], ["O", 0.2634, 0.6428, 0.9676], ["O", 0.1101, 0.282, 0.5442], ["O", 0.5034, 0.5773, 0.8987], ["O", 0.5139, 0.3041, 0.5747], ["B", 0.3801, 0.162, 0.6758], ["O", 0.4253, 0.0956, 0.7552], ["O", 0.1282, 0.3069, 0.968], ["B", 0.8748, 0.0832, 0.6731], ["O", 0.6761, 0.1194, 0.9208], ["O", 0.6926, 0.8238, 0.9666], ["O", 0.345, 0.6454, 0.7123], ["O", 0.0072, 0.0319, 0.5449], ["O", 0.843, 0.687, 0.5455], ["Ca", 0.1636, 0.0298, 0.5721], ["O", 0.0425, 0.5152, 0.5473], ["B", 0.4444, 0.3184, 0.5546], ["O", 0.9992, 0.2205, 0.932], ["O", 0.4547, 0.2446, 0.6557], ["Ca", 0.6329, 0.1642, 0.6598], ["B", 0.7626, 0.7635, 0.9554], ["B", 0.4653, 0.6708, 0.7831], ["B", 0.3018, 0.0383, 0.7415], ["B", 0.5323, 0.342, 0.9135], ["O", 0.7824, 0.7819, 0.6184], ["O", 0.0448, 0.401, 0.8568], ["O", 0.4595, 0.9721, 0.5456], ["O", 0.3754, 0.2126, 0.9686], ["O", 0.1325, 0.7625, 0.9686], ["O", 0.8611, 0.1322, 0.546], ["O", 0.2495, 0.5805, 0.6337], ["O", 0.2996, 0.6367, 0.5457], ["Ca", 0.794, 0.3357, 0.9419], ["B", 0.1141, 0.2543, 0.6864], ["O", 0.6922, 0.3321, 0.5464], ["O", 0.6786, 0.881, 0.5449], ["O", 0.9491, 0.4412, 0.9086], ["O", 0.6266, 0.3284, 0.9676], ["O", 0.6972, 0.2604, 0.5862], ["Ca", 0.9407, 0.4194, 0.5881], ["B", 0.8311, 0.9372, 0.8804], ["Ca", 0.3479, 0.6692, 0.6716], ["O", 0.0175, 0.1253, 0.6751], ["O", 0.8209, 0.6936, 0.9667], ["O", 0.399, 0.9098, 0.8175], ["O", 0.5403, 0.7192, 0.605], ["B", 0.3786, 0.986, 0.9516], ["B", 0.8414, 0.6248, 0.5649], ["B", 0.9603, 0.5597, 0.9065], ["O", 0.519, 0.9998, 0.8848], ["O", 0.8691, 0.1989, 0.9668], ["B", 0.7559, 0.9943, 0.559], ["O", 0.1963, 0.662, 0.8588], ["O", 0.1711, 0.2311, 0.7072], ["O", 0.7844, 0.3263, 0.6265], ["O", 0.8461, 0.537, 0.7179], ["B", 0.6839, 0.2288, 0.612], ["O", 0.1134, 0.4916, 0.7327], ["O", 0.7398, 0.3656, 0.687], ["B", 0.3733, 0.4978, 0.8997], ["B", 0.7516, 0.4802, 0.6956], ["Ca", 0.3445, 0.8918, 0.8553], ["O", 0.3339, 0.9429, 0.5811], ["B", 0.1894, 0.6427, 0.6213], ["O", 0.2778, 0.7776, 0.6112], ["B", 0.088, 0.7061, 0.6706], ["Ca", 0.9269, 0.6951, 0.6231], ["O", 0.2265, 0.0324, 0.6713], ["O", 0.9507, 0.7988, 0.7221], ["B", 0.6315, 0.2968, 0.5689], ["O", 0.1754, 0.5098, 0.5806], ["O", 0.2389, 0.0975, 0.7295], ["O", 0.4747, 0.9925, 0.9656], ["O", 0.4031, 0.2719, 0.9154]]}, "structure_after_r2scan": {"lattice_angstrom": [[9.567, 5.524, 0.0], [-9.567, 5.524, 0.0], [0.0, 0.0, 54.749]], "sites_fractional": [["Ga", 0.0074, 0.5045, 0.5144], ["Ga", 0.1724, 0.838, 0.5118], ["Ga", 0.0023, 0.9995, 0.511], ["Ga", 0.1655, 0.3306, 0.5127], ["Ga", 0.3315, 0.6653, 0.5127], ["Ga", 0.3362, 0.1709, 0.5112], ["Ga", 0.4992, 0.4955, 0.5134], ["Ga", 0.6692, 0.8389, 0.5128], ["Ga", 0.4961, 0.9958, 0.5127], ["Ga", 0.6706, 0.3326, 0.5133], ["Ga", 0.8335, 0.6665, 0.5112], ["Ga", 0.8355, 0.1646, 0.5118], ["N", 0.1677, 0.6702, 0.5003], ["N", 0.3363, 0.0049, 0.4998], ["N", 0.1686, 0.1671, 0.4998], ["N", 0.3329, 0.4969, 0.5015], ["N", 0.4987, 0.8309, 0.5009], ["N", 0.5068, 0.3344, 0.5002], ["N", 0.665, 0.6672, 0.5019], ["N", 0.8367, 0.0003, 0.4995], ["N", 0.667, 0.1626, 0.5019], ["N", 0.8377, 0.5006, 0.5017], ["N", 0.002, 0.8332, 0.5009], ["N", 0.9995, 0.335, 0.5011], ["Ga", 0.1666, 0.6669, 0.4652], ["Ga", 0.334, 0.0009, 0.4648], ["Ga", 0.1672, 0.1672, 0.4647], ["Ga", 0.3332, 0.4994, 0.4656], ["Ga", 0.4995, 0.8328, 0.4654], ["Ga", 0.5012, 0.3336, 0.4651], ["Ga", 0.6656, 0.6667, 0.4656], ["Ga", 0.8335, 0.9999, 0.4646], ["Ga", 0.6664, 0.1659, 0.4656], ["Ga", 0.8345, 0.4995, 0.4657], ["Ga", 0.0009, 0.8337, 0.465], ["Ga", 0.0001, 0.3341, 0.4654], ["N", 0.0, 0.5, 0.4533], ["N", 0.1667, 0.8333, 0.4533], ["N", 0.0, 0.0, 0.4533], ["N", 0.1667, 0.3333, 0.4533], ["N", 0.3333, 0.6667, 0.4533], ["N", 0.3333, 0.1667, 0.4533], ["N", 0.5, 0.5, 0.4533], ["N", 0.6667, 0.8333, 0.4533], ["N", 0.5, 0.0, 0.4533], ["N", 0.6667, 0.3333, 0.4533], ["N", 0.8333, 0.6667, 0.4533], ["N", 0.8333, 0.1667, 0.4533], ["Ga", 0.0, 0.5, 0.4176], ["Ga", 0.1667, 0.8333, 0.4176], ["Ga", 0.0, 0.0, 0.4176], ["Ga", 0.1667, 0.3333, 0.4176], ["Ga", 0.3333, 0.6667, 0.4176], ["Ga", 0.3333, 0.1667, 0.4176], ["Ga", 0.5, 0.5, 0.4176], ["Ga", 0.6667, 0.8333, 0.4176], ["Ga", 0.5, 0.0, 0.4176], ["Ga", 0.6667, 0.3333, 0.4176], ["Ga", 0.8333, 0.6667, 0.4176], ["Ga", 0.8333, 0.1667, 0.4176], ["N", 0.1667, 0.6667, 0.4059], ["N", 0.3333, 1.0, 0.4059], ["N", 0.1667, 0.1667, 0.4059], ["N", 0.3333, 0.5, 0.4059], ["N", 0.5, 0.8333, 0.4059], ["N", 0.5, 0.3333, 0.4059], ["N", 0.6667, 0.6667, 0.4059], ["N", 0.8333, 1.0, 0.4059], ["N", 0.6667, 0.1667, 0.4059], ["N", 0.8333, 0.5, 0.4059], ["N", 0.0, 0.8333, 0.4059], ["N", 1.0, 0.3333, 0.4059], ["Ga", 0.1667, 0.6667, 0.3702], ["Ga", 0.3333, 1.0, 0.3702], ["Ga", 0.1667, 0.1667, 0.3702], ["Ga", 0.3333, 0.5, 0.3702], ["Ga", 0.5, 0.8333, 0.3702], ["Ga", 0.5, 0.3333, 0.3702], ["Ga", 0.6667, 0.6667, 0.3702], ["Ga", 0.8333, 1.0, 0.3702], ["Ga", 0.6667, 0.1667, 0.3702], ["Ga", 0.8333, 0.5, 0.3702], ["Ga", 0.0, 0.8333, 0.3702], ["Ga", 1.0, 0.3333, 0.3702], ["N", 0.0, 0.5, 0.3585], ["N", 0.1667, 0.8333, 0.3585], ["N", 0.0, 0.0, 0.3585], ["N", 0.1667, 0.3333, 0.3585], ["N", 0.3333, 0.6667, 0.3585], ["N", 0.3333, 0.1667, 0.3585], ["N", 0.5, 0.5, 0.3585], ["N", 0.6667, 0.8333, 0.3585], ["N", 0.5, 0.0, 0.3585], ["N", 0.6667, 0.3333, 0.3585], ["N", 0.8333, 0.6667, 0.3585], ["N", 0.8333, 0.1667, 0.3585], ["Ga", 0.0, 0.5, 0.3227], ["Ga", 0.1667, 0.8333, 0.3227], ["Ga", 0.0, 0.0, 0.3227], ["Ga", 0.1667, 0.3333, 0.3227], ["Ga", 0.3333, 0.6667, 0.3227], ["Ga", 0.3333, 0.1667, 0.3227], ["Ga", 0.5, 0.5, 0.3227], ["Ga", 0.6667, 0.8333, 0.3227], ["Ga", 0.5, 0.0, 0.3227], ["Ga", 0.6667, 0.3333, 0.3227], ["Ga", 0.8333, 0.6667, 0.3227], ["Ga", 0.8333, 0.1667, 0.3227], ["N", 0.1667, 0.6667, 0.311], ["N", 0.3333, 1.0, 0.311], ["N", 0.1667, 0.1667, 0.311], ["N", 0.3333, 0.5, 0.311], ["N", 0.5, 0.8333, 0.311], ["N", 0.5, 0.3333, 0.311], ["N", 0.6667, 0.6667, 0.311], ["N", 0.8333, 1.0, 0.311], ["N", 0.6667, 0.1667, 0.311], ["N", 0.8333, 0.5, 0.311], ["N", 0.0, 0.8333, 0.311], ["N", 1.0, 0.3333, 0.311], ["H", 0.3333, 1.0, 0.2924], ["H", 0.1667, 0.1667, 0.2924], ["H", 0.3333, 0.5, 0.2924], ["H", 0.5, 0.8333, 0.2924], ["H", 0.6667, 0.6667, 0.2924], ["H", 0.6667, 0.1667, 0.2924], ["H", 0.8333, 0.5, 0.2924], ["H", 0.0, 0.8333, 0.2924], ["H", 1.0, 0.3333, 0.2924], ["Ga", 0.999, 0.4992, 0.0015], ["Ga", 0.1618, 0.8269, 0.0013], ["Ga", 0.006, 0.0037, 0.9966], ["Ga", 0.1656, 0.334, 0.0015], ["Ga", 0.3289, 0.6649, 0.9995], ["Ga", 0.3342, 0.1681, 0.0016], ["Ga", 0.5002, 0.4974, 0.0002], ["Ga", 0.6708, 0.8323, 0.9993], ["Ga", 0.4975, 0.9982, 0.9996], ["Ga", 0.664, 0.3327, 0.0013], ["Ga", 0.832, 0.6699, 0.9992], ["Ga", 0.8389, 0.1694, 0.0009], ["N", 0.1653, 0.6643, 0.0137], ["N", 0.331, 0.9972, 0.0112], ["N", 0.1675, 0.1673, 0.0119], ["N", 0.3349, 0.5014, 0.0111], ["N", 0.5013, 0.8323, 0.0101], ["N", 0.5007, 0.3329, 0.0137], ["N", 0.6645, 0.6649, 0.0118], ["N", 0.837, 0.001, 0.0108], ["N", 0.667, 0.1648, 0.0107], ["N", 0.8318, 0.5016, 0.011], ["N", 0.9992, 0.8353, 0.0113], ["N", 0.0001, 0.3356, 0.0131], ["Ga", 0.1667, 0.6664, 0.0483], ["Ga", 0.3328, 0.9995, 0.0474], ["Ga", 0.1659, 0.1658, 0.0473], ["Ga", 0.3339, 0.5005, 0.0471], ["Ga", 0.5003, 0.8328, 0.0467], ["Ga", 0.5, 0.3337, 0.0483], ["Ga", 0.6664, 0.6663, 0.0473], ["Ga", 0.8347, 0.9998, 0.0467], ["Ga", 0.6668, 0.1663, 0.0472], ["Ga", 0.8333, 0.5011, 0.0472], ["Ga", 0.9996, 0.8343, 0.0469], ["Ga", 0.0002, 0.3339, 0.0482], ["N", 0.0, 0.5, 0.0591], ["N", 0.1667, 0.8333, 0.0591], ["N", 0.0, 0.0, 0.0591], ["N", 0.1667, 0.3333, 0.0591], ["N", 0.3333, 0.6667, 0.0591], ["N", 0.3333, 0.1667, 0.0591], ["N", 0.5, 0.5, 0.0591], ["N", 0.6667, 0.8333, 0.0591], ["N", 0.5, 0.0, 0.0591], ["N", 0.6667, 0.3333, 0.0591], ["N", 0.8333, 0.6667, 0.0591], ["N", 0.8333, 0.1667, 0.0591], ["Ga", 0.0, 0.5, 0.0949], ["Ga", 0.1667, 0.8333, 0.0949], ["Ga", 0.0, 0.0, 0.0949], ["Ga", 0.1667, 0.3333, 0.0949], ["Ga", 0.3333, 0.6667, 0.0949], ["Ga", 0.3333, 0.1667, 0.0949], ["Ga", 0.5, 0.5, 0.0949], ["Ga", 0.6667, 0.8333, 0.0949], ["Ga", 0.5, 0.0, 0.0949], ["Ga", 0.6667, 0.3333, 0.0949], ["Ga", 0.8333, 0.6667, 0.0949], ["Ga", 0.8333, 0.1667, 0.0949], ["N", 0.1667, 0.6667, 0.1066], ["N", 0.3333, 1.0, 0.1066], ["N", 0.1667, 0.1667, 0.1066], ["N", 0.3333, 0.5, 0.1066], ["N", 0.5, 0.8333, 0.1066], ["N", 0.5, 0.3333, 0.1066], ["N", 0.6667, 0.6667, 0.1066], ["N", 0.8333, 1.0, 0.1066], ["N", 0.6667, 0.1667, 0.1066], ["N", 0.8333, 0.5, 0.1066], ["N", 0.0, 0.8333, 0.1066], ["N", 1.0, 0.3333, 0.1066], ["Ga", 0.1667, 0.6667, 0.1423], ["Ga", 0.3333, 1.0, 0.1423], ["Ga", 0.1667, 0.1667, 0.1423], ["Ga", 0.3333, 0.5, 0.1423], ["Ga", 0.5, 0.8333, 0.1423], ["Ga", 0.5, 0.3333, 0.1423], ["Ga", 0.6667, 0.6667, 0.1423], ["Ga", 0.8333, 1.0, 0.1423], ["Ga", 0.6667, 0.1667, 0.1423], ["Ga", 0.8333, 0.5, 0.1423], ["Ga", 0.0, 0.8333, 0.1423], ["Ga", 1.0, 0.3333, 0.1423], ["N", 0.0, 0.5, 0.154], ["N", 0.1667, 0.8333, 0.154], ["N", 0.0, 0.0, 0.154], ["N", 0.1667, 0.3333, 0.154], ["N", 0.3333, 0.6667, 0.154], ["N", 0.3333, 0.1667, 0.154], ["N", 0.5, 0.5, 0.154], ["N", 0.6667, 0.8333, 0.154], ["N", 0.5, 0.0, 0.154], ["N", 0.6667, 0.3333, 0.154], ["N", 0.8333, 0.6667, 0.154], ["N", 0.8333, 0.1667, 0.154], ["Ga", 0.0, 0.5, 0.1898], ["Ga", 0.1667, 0.8333, 0.1898], ["Ga", 0.0, 0.0, 0.1898], ["Ga", 0.1667, 0.3333, 0.1898], ["Ga", 0.3333, 0.6667, 0.1898], ["Ga", 0.3333, 0.1667, 0.1898], ["Ga", 0.5, 0.5, 0.1898], ["Ga", 0.6667, 0.8333, 0.1898], ["Ga", 0.5, 0.0, 0.1898], ["Ga", 0.6667, 0.3333, 0.1898], ["Ga", 0.8333, 0.6667, 0.1898], ["Ga", 0.8333, 0.1667, 0.1898], ["N", 0.1667, 0.6667, 0.2014], ["N", 0.3333, 1.0, 0.2014], ["N", 0.1667, 0.1667, 0.2014], ["N", 0.3333, 0.5, 0.2014], ["N", 0.5, 0.8333, 0.2014], ["N", 0.5, 0.3333, 0.2014], ["N", 0.6667, 0.6667, 0.2014], ["N", 0.8333, 1.0, 0.2014], ["N", 0.6667, 0.1667, 0.2014], ["N", 0.8333, 0.5, 0.2014], ["N", 0.0, 0.8333, 0.2014], ["N", 1.0, 0.3333, 0.2014], ["H", 0.3333, 1.0, 0.2201], ["H", 0.1667, 0.1667, 0.2201], ["H", 0.3333, 0.5, 0.2201], ["H", 0.5, 0.8333, 0.2201], ["H", 0.6667, 0.6667, 0.2201], ["H", 0.6667, 0.1667, 0.2201], ["H", 0.8333, 0.5, 0.2201], ["H", 0.0, 0.8333, 0.2201], ["H", 1.0, 0.3333, 0.2201], ["Ca", 0.5306, 0.9401, 0.5964], ["B", 0.4304, 0.8884, 0.7962], ["O", 0.9828, 0.6929, 0.9066], ["O", 0.248, 0.0305, 0.8727], ["B", 0.1953, 0.5915, 0.8625], ["B", 0.1816, 0.5697, 0.558], ["O", 0.4926, 0.5013, 0.652], ["O", 0.7449, 0.9473, 0.6755], ["O", 0.5726, 0.6787, 0.7682], ["B", 0.2453, 0.973, 0.6779], ["O", 0.7821, 0.1868, 0.6803], ["Ca", 0.8941, 0.4062, 0.7039], ["O", 0.3298, 0.2673, 0.6945], ["O", 0.8745, 0.0719, 0.8897], ["O", 0.3459, 0.2007, 0.5448], ["O", 0.0604, 0.1221, 0.5957], ["B", 0.6272, 0.0991, 0.9008], ["B", 0.5658, 0.5992, 0.669], ["Ca", 0.9401, 0.9148, 0.6787], ["O", 0.0539, 0.3205, 0.6166], ["O", 0.7414, 0.0093, 0.5826], ["O", 0.2041, 0.8806, 0.5449], ["O", 0.8287, 0.8422, 0.8724], ["B", 0.5992, 0.861, 0.6719], ["B", 0.164, 0.5816, 0.7286], ["O", 0.1102, 0.864, 0.5998], ["B", 0.2549, 0.2388, 0.7155], ["Ca", 0.0499, 0.8595, 0.9399], ["O", 0.0465, 0.5994, 0.6219], ["O", 0.3784, 0.0748, 0.6839], ["O", 0.3781, 0.8904, 0.7731], ["O", 0.8387, 0.5767, 0.5853], ["O", 0.0161, 0.5202, 0.9669], ["B", 0.4113, 0.3609, 0.6425], ["B", 0.0018, 0.1523, 0.5471], ["Ca", 0.9964, 0.416, 0.6495], ["Ca", 0.0462, 0.3089, 0.893], ["O", 0.0311, 0.0179, 0.9637], ["O", 0.1951, 0.8321, 0.6778], ["Ca", 0.7538, 0.6604, 0.8981], ["Ca", 0.2269, 0.2203, 0.9398], ["B", 0.3321, 0.9298, 0.5557], ["B", 0.2277, 0.8609, 0.5989], ["Ca", 0.3282, 0.5259, 0.6103], ["B", 0.6557, 0.766, 0.618], ["O", 0.5841, 0.1194, 0.6209], ["O", 0.0748, 0.3723, 0.6869], ["O", 0.9618, 0.7442, 0.6622], ["O", 0.1209, 0.0428, 0.9099], ["B", 0.0582, 0.219, 0.6069], ["O", 0.5458, 0.7141, 0.6707], ["O", 0.4951, 0.4536, 0.546], ["B", 0.0114, 0.2578, 0.9567], ["B", 0.1877, 0.0365, 0.8914], ["O", 0.8047, 0.8031, 0.9303], ["O", 0.3448, 0.3454, 0.6219], ["O", 0.2688, 0.3861, 0.9063], ["B", 0.3579, 0.9859, 0.7619], ["Ca", 0.8165, 0.0175, 0.9353], ["O", 0.7023, 0.4344, 0.9136], ["O", 0.66, 0.5952, 0.6849], ["O", 0.2663, 0.9684, 0.7425], ["B", 0.1449, 0.6468, 0.9663], ["O", 0.0383, 0.5915, 0.6787], ["O", 0.5023, 0.4541, 0.9674], ["O", 0.512, 0.9086, 0.6701], ["O", 0.3041, 0.965, 0.9343], ["O", 0.5024, 0.8115, 0.7968], ["B", 0.5046, 0.3314, 0.9662], ["B", 0.8559, 0.6938, 0.7172], ["O", 0.2696, 0.6507, 0.9675], ["O", 0.1121, 0.2821, 0.5451], ["O", 0.52, 0.5521, 0.8955], ["O", 0.522, 0.3036, 0.5742], ["B", 0.3336, 0.1798, 0.6765], ["O", 0.421, 0.1312, 0.7654], ["O", 0.1365, 0.3175, 0.9684], ["B", 0.8211, 0.0921, 0.6814], ["O", 0.6969, 0.1388, 0.9207], ["O", 0.7015, 0.8303, 0.9659], ["O", 0.2851, 0.6549, 0.7202], ["O", 0.0112, 0.0325, 0.5449], ["O", 0.8441, 0.6869, 0.5451], ["Ca", 0.1733, 0.0462, 0.5731], ["O", 0.0467, 0.5222, 0.5475], ["B", 0.4541, 0.3239, 0.5545], ["O", 0.0082, 0.2365, 0.9324], ["O", 0.4099, 0.2512, 0.6554], ["Ca", 0.5845, 0.1624, 0.6619], ["B", 0.7725, 0.7708, 0.9546], ["B", 0.5354, 0.744, 0.7811], ["B", 0.3271, 0.1135, 0.7465], ["B", 0.5708, 0.358, 0.9163], ["O", 0.768, 0.7873, 0.6274], ["O", 0.1316, 0.4601, 0.8623], ["O", 0.4598, 0.9772, 0.5458], ["O", 0.3785, 0.2053, 0.9686], ["O", 0.1372, 0.7689, 0.9685], ["O", 0.8629, 0.1313, 0.5463], ["O", 0.2432, 0.6077, 0.6402], ["O", 0.304, 0.6471, 0.5453], ["Ca", 0.8154, 0.3527, 0.9423], ["B", 0.063, 0.2578, 0.6967], ["O", 0.7012, 0.3334, 0.5461], ["O", 0.6795, 0.8819, 0.5449], ["O", 0.9816, 0.4656, 0.9095], ["O", 0.6317, 0.3306, 0.9672], ["O", 0.7069, 0.265, 0.5864], ["Ca", 0.951, 0.4346, 0.5899], ["B", 0.8535, 0.9588, 0.88], ["Ca", 0.3084, 0.6958, 0.6798], ["O", 0.9551, 0.1232, 0.6889], ["O", 0.8281, 0.6983, 0.966], ["O", 0.4141, 0.943, 0.8162], ["O", 0.5389, 0.7407, 0.6095], ["B", 0.3917, 0.98, 0.95], ["B", 0.839, 0.6264, 0.5648], ["B", 0.988, 0.5817, 0.907], ["O", 0.5601, 0.0591, 0.8814], ["O", 0.8764, 0.2043, 0.9672], ["B", 0.753, 0.9955, 0.5593], ["O", 0.2557, 0.7219, 0.8643], ["O", 0.1376, 0.2486, 0.7162], ["O", 0.7987, 0.3367, 0.6259], ["O", 0.7931, 0.5595, 0.7141], ["B", 0.6922, 0.2394, 0.6125], ["O", 0.0387, 0.5079, 0.7356], ["O", 0.6928, 0.3877, 0.6833], ["B", 0.3949, 0.4689, 0.9007], ["B", 0.7029, 0.5022, 0.6916], ["Ca", 0.3777, 0.9485, 0.854], ["O", 0.3325, 0.9441, 0.5813], ["B", 0.186, 0.6656, 0.6257], ["O", 0.2764, 0.7948, 0.6142], ["B", 0.0556, 0.717, 0.6726], ["Ca", 0.9206, 0.7072, 0.6216], ["O", 0.1778, 0.0452, 0.6717], ["O", 0.92, 0.8224, 0.7172], ["B", 0.641, 0.2991, 0.5688], ["O", 0.1846, 0.5405, 0.5818], ["O", 0.2999, 0.2073, 0.7368], ["O", 0.4855, 0.993, 0.9653], ["O", 0.4441, 0.2809, 0.9205]]}, "definitions": "The barrier for holes is the channel's valence edge less the insulator's, and that for electrons is the insulator's conduction edge less the channel's. By our own rule, the glass's valence edge passes over one filled level for every 20 anions, which in oxides usually puts it 0.2 to 0.7 eV under the highest, and with nitrogen can put it further. Its conduction edge passes over up to as many empty levels that are spread over fewer than ten atoms.", "run_times": ["r²SCAN and HSE06 on the channel's crystal (4 atoms): 11 s on 16 vCPUs (Intel Xeon).", "melt, quench and vibrations of the glass with PET-MAD, 6 runs (127 atoms): 3,410 to 4,682 s each on 4 vCPUs (AMD EPYC).", "r²SCAN relaxation of the glass in the DFT code, 6 runs (127 atoms): 253 to 1,077 s each on 16 vCPUs (AMD EPYC, Intel Xeon).", "levels of the glass in the DFT code, once with HSE06 and twice with dielectric-dependent PBE0, 6 runs (127 atoms): 277 to 637 s each on 16 vCPUs (AMD EPYC, Intel Xeon).", "melt and quench of the insulator on the channel with PET-MAD, 10 runs (311 atoms): 956 to 3,292 s each on 16 vCPUs (AMD EPYC, Intel Xeon).", "r²SCAN relaxation of the stack in the DFT code, 10 runs (401 atoms): 526 to 1,733 s each on 16 vCPUs (AMD EPYC, Intel Xeon)."]}